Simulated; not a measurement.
{"formula": "Ba6As2PO", "space_group": "P2_1/c", "property": "band gap", "method": {"name": "HSE06, without phonons or spin–orbit coupling", "program": "dft", "known_error": "In our tests HSE06 left no gap in two magnets that are measured to have one of about 1 eV or more."}, "notes": ["The calculation keeps the crystal's symmetry, so it could miss a gap that needs orbitals or charges to order, or atoms to pair."], "caution": "The crystal's structure or ground state is in some doubt; see the notes after the results.", "values": {"band_gap_eV": 0.0}, "structure": {"cell": {"a": 7.452, "b": 8.465, "c": 13.129, "beta": 124.27}, "sites": [["Ba", "4e", 0.1415, 0.0467, 0.268], ["Ba", "4e", 0.2548, 0.6786, 0.0578], ["Ba", "4e", 0.399, 0.1986, 0.0659], ["As", "4e", 0.2918, 0.0949, 0.7481], ["P", "2a", 0, 0, 0], ["O", "2d", 0.5, 0, 0.5]], "relaxed_in": "r²SCAN+rVV10", "starting_structure": "a calculated one from the Alexandria database"}, "ground_state": {"method": "r²SCAN+rVV10", "program": "dft", "energy_above_hull_meV_per_atom": 91, "band_gap_eV": 0.0, "magnetic_order": "ferromagnetic", "kind_of_order_is_decided_in_this_method": false}, "notes_on_the_results": {"notes": ["It isn't counted as a half-metal in HSE06: the minority spin has a gap of 1.57 eV, but the Fermi level lies at or beyond its upper edge.", "The remaining notes are on the crystal's structure and ground state.", "The magnetic order is undecided, since a rougher run with opposed spins, which are slight within the atomic spheres, ended near or below parallel spins and wasn't followed up. DFT often gives a metal weak moments that the real one lacks, so this one's may not be real."]}, "run_times": {"this_property": ["HSE06 single point with band energies (20 atoms, 18 k-points, bands at 11 k-points, spin-polarised): 2.2 min on 32 vCPUs (Intel Xeon)."]}}